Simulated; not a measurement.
{"material": "amorphous SiO₂/largely crystalline HfO₂ with an oxide layer of 75% Zr and 25% Nb", "family": "dipole layers between amorphous silica and largely crystalline hafnia", "design": {"dopant": "Nb", "codopant": "Zr", "share": 75}, "added_cations_1e14_per_cm2": {"Nb": 1.81, "Zr": 5.44}, "method": "Learned potentials made this structure. NEP89 quenched the two films, and PET-MAD relaxed them, and then, with every mass set to 25 u, melted the middle of the stack at 5000 K, held it at 3200 K for 4.5 ps, cooled it to 1400 K in 9 ps and then to 100 K, and relaxed it. r²SCAN at 500 eV (PAW, Γ point, dipole correction) then relaxed it for up to 12 steps, towards 0.12 eV/Å. Atoms tagged 0 stayed where the potentials put them, and those tagged 2 moved as one body. The undoped stacks' and crystalline oxides' values were calculated beforehand in the DFT code, with the same PAW files. A threshold shift is the vacuum step of a blank, which is the same stack with a layer of HfO₂, less this stack's.", "check_against_measurements": "This method missed its check: for six elements, differences between mean shifts were 0.32 V off, where 0.25 was allowed and predicting no change gives 0.44. That supports a large change's direction, and not its size. The other quantities are unchecked. No measured shift was compared for Nb. No measured shift was compared for Zr.", "limits": "There is no silicon channel, gate metal or fixed charge, and the layer was put at the interface by hand. The potentials have no explicit long-range electrostatics. PET-MAD's energies favour large dipoles more than r²SCAN's do, so it probably exaggerates differences between layers. The slab's free faces can set its gap. The melt's height is fixed by an assumed volume for each oxide, which the added thickness mostly repeats.", "note": "This is one small glass. Its step scatters from glass to glass by 0.6 to 1.2 V, depending on the layer, so only the mean of many is a prediction. A state's shares are as the DFT code divides it among the atoms, and another division would give other shares.", "zero_of_the_shifts": "The blank only adds HfO₂ to HfO₂, which should shift nothing, yet its vacuum step lies 0.26 ± 0.05 V from that of the stack with no layer, for an unknown cause. So the zero of these shifts is unsure by about that much, and those from the blank were mostly more negative than the measured ones. This layer's mean shift is negative from the blank and positive from the stack with no layer, so the calculation doesn't show which way it moves a threshold.", "threshold_shift_of_all_cells_V": {"mean": -0.087, "standard_error": 0.065, "cells": 128, "mean_from_the_stack_with_no_layer": 0.178}, "r2SCAN": {"vacuum_step_hafnia_less_silica_eV": -1.815, "slab_gap_eV": 3.82, "highest_filled_state_shares": {"Si": 0.0, "O": 0.96, "Hf": 0.02, "Zr": 0.02, "Nb": 0.01}, "lowest_empty_state_shares": {"Si": 0.02, "O": 0.3, "Hf": 0.0, "Zr": 0.05, "Nb": 0.62}, "threshold_shift_V": 0.289, "largest_force_left_eV_per_angstrom": 0.112, "dopants": {"Nb": {"effective_coordination_number": 5.0, "oxygen_bond_angstrom": 1.931, "share_of_its_oxygens_on_Si": 0.3, "share_of_its_oxygens_on_Hf": 0.2}, "Zr": {"effective_coordination_number": 5.1, "oxygen_bond_angstrom": 2.08, "share_of_its_oxygens_on_Si": 0.26, "share_of_its_oxygens_on_Hf": 0.59}}, "Si_O_Si_bridges": 43, "oxygens_on_one_Si": 10, "O_O_bonds": 0}, "structure_from_the_learned_potentials": {"cell_angstrom": [10.5, 10.5, 30.0], "elements": "Si Si O O Si O Si O Si Si O O O O O O Si O O Si O O Si O O O O O Si O O O O Si O O Si Si O O Si O Si Si O O Si Si O O O O O O Si O O O O O O O Si O O Si O Si Si O O Si O O O Hf Hf O Hf Hf O Hf Hf O O O O O O Hf O O O O O O O O O Hf Hf O O O Hf Hf O O O Hf O O O O Hf O Hf O O Hf Hf O Hf Hf Hf Hf O O O O O Hf O Hf O O O O O Hf O O O Hf O Zr O Nb Zr Zr O O Zr O O O O O O Zr O O O O Zr O O Nb O", "tags": "1010111100011110001000011011000000011001111000111010100111000110000100011122122211121221221112212221211211121222212111221211212111222211212111221111111111111111111111111", "positions_angstrom": [[0.213, 5.026, 11.328], [3.743, 7.962, 6.478], [8.179, 9.752, 17.53], [6.683, 7.696, 8.374], [9.453, 8.763, 12.575], [1.297, 7.916, 9.755], [6.391, 9.667, 12.512], [2.678, 5.584, 9.436], [7.82, 4.75, 7.532], [2.595, 2.684, 7.808], [5.491, 1.182, 6.645], [2.464, 0.756, 12.645], [4.141, 5.959, 12.579], [0.308, 9.128, 16.202], [6.023, 10.169, 10.978], [7.615, 5.301, 9.05], [2.109, 6.927, 8.788], [10.08, 1.79, 8.644], [6.108, 6.664, 10.807], [6.416, 6.373, 9.258], [4.412, 10.348, 8.607], [3.906, 3.559, 8.127], [4.159, 0.345, 7.07], [7.972, 9.403, 12.761], [5.508, 8.316, 12.704], [9.396, 4.462, 7.368], [2.625, 3.338, 12.276], [4.17, 1.446, 10.8], [6.806, 7.455, 6.762], [1.114, 6.364, 7.656], [6.284, 1.548, 9.141], [2.072, 2.208, 9.244], [2.573, 7.153, 5.626], [4.028, 4.717, 9.248], [5.128, 5.672, 8.595], [0.21, 3.607, 10.52], [10.171, 7.686, 9.809], [6.64, 1.864, 7.576], [7.368, 5.939, 6.506], [1.72, 5.571, 11.784], [0.838, 0.671, 12.469], [9.995, 4.844, 12.772], [1.864, 8.775, 15.956], [9.496, 8.738, 6.834], [3.752, 9.564, 6.178], [1.523, 3.654, 7.134], [3.464, 1.936, 12.17], [0.566, 2.175, 9.855], [4.277, 4.281, 10.752], [0.493, 5.216, 5.438], [9.708, 7.484, 13.514], [6.892, 3.44, 7.299], [0.147, 1.8, 13.348], [9.544, 8.254, 8.395], [1.056, 6.641, 6.064], [10.069, 6.114, 10.285], [9.476, 8.523, 10.968], [0.493, 0.969, 10.909], [3.296, 7.754, 8.043], [2.926, 1.389, 6.917], [8.011, 1.134, 7.178], [1.906, 7.487, 14.943], [3.182, 4.834, 11.881], [10.473, 7.84, 5.881], [5.292, 7.533, 6.146], [9.605, 1.288, 7.15], [10.063, 10.273, 6.769], [5.208, 0.579, 9.894], [0.107, 3.94, 6.43], [7.954, 8.522, 6.292], [10.096, 2.412, 6.042], [5.578, 6.735, 12.351], [3.198, 2.096, 20.543], [3.237, 2.534, 17.511], [1.869, 4.012, 22.744], [8.588, 0.51, 24.126], [9.611, 0.616, 20.449], [4.587, 7.516, 22.551], [3.342, 0.513, 24.136], [6.002, 2.262, 23.026], [5.509, 7.47, 18.9], [1.719, 9.208, 19.299], [9.669, 4.215, 16.873], [9.839, 4.015, 22.54], [0.544, 2.414, 20.85], [9.838, 0.513, 22.544], [4.638, 2.266, 24.502], [5.755, 9.237, 20.853], [4.587, 0.516, 22.548], [0.755, 5.763, 23.026], [10.491, 6.218, 16.761], [8.064, 7.376, 18.753], [8.569, 2.245, 20.226], [9.836, 7.514, 22.541], [1.868, 7.514, 22.746], [0.165, 7.834, 18.777], [9.886, 2.265, 24.5], [7.446, 9.264, 24.55], [7.445, 5.758, 24.555], [6.785, 9.28, 18.8], [6.002, 9.263, 23.028], [3.301, 5.484, 17.262], [2.658, 7.144, 19.7], [2.195, 2.263, 24.561], [9.456, 7.513, 20.398], [1.851, 2.251, 19.084], [2.693, 4.362, 19.619], [2.196, 9.263, 24.561], [0.463, 3.847, 18.508], [3.34, 7.513, 24.138], [7.117, 0.512, 22.734], [4.588, 4.02, 22.55], [1.867, 0.513, 22.748], [3.006, 0.296, 18.703], [0.755, 2.262, 23.03], [5.656, 2.222, 20.982], [6.875, 5.685, 19.133], [5.45, 5.725, 20.827], [9.887, 9.259, 24.5], [8.591, 7.509, 24.127], [9.548, 4.0, 20.289], [7.444, 2.26, 24.549], [4.49, 0.522, 20.428], [4.376, 7.65, 20.556], [0.754, 9.262, 23.029], [1.634, 5.798, 18.655], [7.118, 4.013, 22.736], [7.882, 7.382, 15.818], [8.414, 4.484, 18.472], [2.501, 8.197, 17.411], [7.114, 7.51, 22.742], [3.34, 4.012, 24.137], [9.886, 5.76, 24.497], [8.59, 4.01, 24.125], [0.364, 5.79, 20.508], [2.84, 10.065, 15.739], [4.637, 5.763, 24.512], [5.542, 3.981, 18.823], [2.194, 5.763, 24.557], [4.435, 3.789, 20.502], [3.214, 9.353, 20.697], [8.284, 5.707, 20.694], [4.639, 9.265, 24.506], [6.0, 5.76, 23.033], [5.118, 6.96, 15.156], [4.496, 7.255, 16.925], [5.753, 4.055, 15.213], [6.043, 2.106, 14.348], [9.269, 8.19, 17.075], [4.201, 0.368, 17.023], [7.629, 2.645, 13.646], [5.641, 0.465, 18.8], [0.326, 6.245, 14.641], [5.394, 1.775, 16.156], [5.279, 9.167, 17.063], [0.208, 9.755, 12.887], [4.629, 2.389, 13.207], [8.422, 9.46, 20.243], [6.049, 0.282, 13.665], [4.676, 3.902, 16.988], [8.508, 4.937, 15.262], [6.714, 6.033, 13.278], [9.343, 2.537, 16.003], [6.077, 5.735, 17.13], [9.576, 3.2, 14.103], [0.455, 9.174, 20.936], [0.568, 4.319, 15.143], [6.833, 5.953, 15.178], [0.56, 0.523, 19.025]]}, "structure_after_r2SCAN": {"cell_angstrom": [10.5, 10.5, 30.0], "elements": "Si Si O O Si O Si O Si Si O O O O O O Si O O Si O O Si O O O O O Si O O O O Si O O Si Si O O Si O Si Si O O Si Si O O O O O O Si O O O O O O O Si O O Si O Si Si O O Si O O O Hf Hf O Hf Hf O Hf Hf O O O O O O Hf O O O O O O O O O Hf Hf O O O Hf Hf O O O Hf O O O O Hf O Hf O O Hf Hf O Hf Hf Hf Hf O O O O O Hf O Hf O O O O O Hf O O O Hf O Zr O Nb Zr Zr O O Zr O O O O O O Zr O O O O Zr O O Nb O", "tags": "1010111100011110001000011011000000011001111000111010100111000110000100011122122211121221221112212221211211121222212111221211212111222211212111221111111111111111111111111", "positions_angstrom": [[0.165, 4.983, 11.308], [3.743, 7.962, 6.478], [8.036, 9.606, 17.498], [6.683, 7.696, 8.374], [9.41, 8.71, 12.565], [1.284, 7.903, 9.76], [6.358, 9.616, 12.49], [2.682, 5.592, 9.458], [7.82, 4.75, 7.532], [2.595, 2.684, 7.808], [5.491, 1.182, 6.645], [2.427, 0.696, 12.621], [4.072, 5.951, 12.523], [0.176, 8.988, 16.142], [6.015, 10.139, 10.964], [7.615, 5.301, 9.05], [2.109, 6.927, 8.788], [10.08, 1.79, 8.644], [6.089, 6.667, 10.796], [6.416, 6.373, 9.258], [4.412, 10.348, 8.607], [3.906, 3.559, 8.127], [4.159, 0.345, 7.07], [7.938, 9.367, 12.753], [5.469, 8.275, 12.696], [9.396, 4.462, 7.368], [2.6, 3.294, 12.237], [4.163, 1.414, 10.794], [6.806, 7.455, 6.762], [1.114, 6.364, 7.656], [6.284, 1.548, 9.141], [2.072, 2.208, 9.244], [2.573, 7.153, 5.626], [4.028, 4.717, 9.248], [5.128, 5.672, 8.595], [0.181, 3.56, 10.523], [10.161, 7.657, 9.798], [6.64, 1.864, 7.576], [7.368, 5.939, 6.506], [1.662, 5.514, 11.797], [0.806, 0.603, 12.436], [9.921, 4.805, 12.741], [1.731, 8.64, 15.895], [9.496, 8.738, 6.834], [3.752, 9.564, 6.178], [1.523, 3.654, 7.134], [3.422, 1.881, 12.15], [0.569, 2.143, 9.852], [4.264, 4.246, 10.743], [0.493, 5.216, 5.438], [9.641, 7.432, 13.514], [6.892, 3.44, 7.299], [0.1, 1.734, 13.302], [9.544, 8.254, 8.395], [1.056, 6.641, 6.064], [10.064, 6.076, 10.252], [9.436, 8.456, 10.965], [0.494, 0.912, 10.876], [3.296, 7.754, 8.043], [2.926, 1.389, 6.917], [8.011, 1.134, 7.178], [1.8, 7.335, 14.907], [3.138, 4.798, 11.843], [10.473, 7.84, 5.881], [5.292, 7.533, 6.146], [9.605, 1.288, 7.15], [10.063, 10.273, 6.769], [5.211, 0.567, 9.887], [0.107, 3.94, 6.43], [7.954, 8.522, 6.292], [10.096, 2.412, 6.042], [5.522, 6.701, 12.322], [3.0, 1.928, 20.468], [3.094, 2.371, 17.445], [1.633, 3.834, 22.659], [8.352, 0.333, 24.041], [9.421, 0.447, 20.354], [4.351, 7.338, 22.466], [3.106, 0.335, 24.051], [5.767, 2.084, 22.94], [5.318, 7.295, 18.821], [1.541, 9.05, 19.218], [9.509, 4.068, 16.789], [9.603, 3.837, 22.455], [0.338, 2.24, 20.765], [9.602, 0.336, 22.459], [4.402, 2.088, 24.417], [5.552, 9.062, 20.767], [4.352, 0.339, 22.463], [0.519, 5.585, 22.941], [10.339, 6.075, 16.695], [7.886, 7.215, 18.674], [8.378, 2.073, 20.114], [9.601, 7.336, 22.456], [1.632, 7.337, 22.661], [-0.015, 7.679, 18.703], [9.65, 2.088, 24.415], [7.21, 9.086, 24.465], [7.209, 5.581, 24.47], [6.6, 9.11, 18.717], [5.767, 9.085, 22.943], [3.141, 5.339, 17.204], [2.457, 6.965, 19.641], [1.959, 2.085, 24.476], [9.263, 7.349, 20.312], [1.674, 2.082, 19.002], [2.505, 4.182, 19.539], [1.96, 9.086, 24.475], [0.289, 3.676, 18.417], [3.104, 7.335, 24.053], [6.881, 0.335, 22.649], [4.352, 3.842, 22.465], [1.632, 0.335, 22.663], [2.836, 0.139, 18.625], [0.519, 2.085, 22.944], [5.449, 2.046, 20.891], [6.697, 5.523, 19.059], [5.247, 5.554, 20.754], [9.651, 9.081, 24.415], [8.356, 7.331, 24.042], [9.352, 3.825, 20.198], [7.208, 2.082, 24.464], [4.29, 0.349, 20.338], [4.179, 7.473, 20.469], [0.518, 9.084, 22.944], [1.46, 5.626, 18.575], [6.882, 3.835, 22.65], [7.72, 7.254, 15.775], [8.245, 4.332, 18.388], [2.351, 8.068, 17.358], [6.878, 7.333, 22.657], [3.104, 3.835, 24.052], [9.65, 5.582, 24.412], [8.355, 3.832, 24.04], [0.164, 5.616, 20.428], [2.717, 9.916, 15.666], [4.401, 5.586, 24.427], [5.371, 3.833, 18.747], [1.958, 5.586, 24.472], [4.247, 3.615, 20.415], [3.02, 9.177, 20.614], [8.08, 5.534, 20.621], [4.403, 9.088, 24.421], [5.764, 5.583, 22.948], [4.959, 6.8, 15.074], [4.33, 7.111, 16.835], [5.653, 3.924, 15.168], [5.987, 2.003, 14.326], [9.122, 8.055, 17.002], [4.067, 0.236, 16.956], [7.515, 2.561, 13.508], [5.464, 0.299, 18.725], [0.228, 6.104, 14.565], [5.284, 1.648, 16.127], [5.142, 9.011, 16.986], [0.178, 9.69, 12.862], [4.544, 2.296, 13.239], [8.225, 9.29, 20.18], [5.983, 0.193, 13.662], [4.526, 3.748, 16.909], [8.378, 4.815, 15.171], [6.633, 5.947, 13.23], [9.147, 2.408, 15.888], [5.919, 5.598, 17.052], [9.447, 3.095, 14.01], [0.254, 9.007, 20.853], [0.424, 4.171, 15.103], [6.703, 5.816, 15.124], [0.382, 0.355, 18.944]]}, "run_times": ["melt and quench of 2 cells with the learned potential PET-MAD, 64 runs (169 atoms): 2,537 to 5,374 s each on 4 vCPUs (AMD EPYC, Intel Xeon).", "r²SCAN relaxation, 128 runs (169 atoms): 93 to 1,081 s each on 16 vCPUs (AMD EPYC, Intel Xeon).", "HSE06 single point, 4 runs (169 atoms): 486 to 819 s each on 16 vCPUs (AMD EPYC, Intel Xeon)."]}